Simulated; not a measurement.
{"material": "amorphous SiO₂/largely crystalline HfO₂ with an oxide layer of 75% Ge and 25% Pr", "family": "dipole layers between amorphous silica and largely crystalline hafnia", "design": {"dopant": "Ge", "codopant": "Pr", "share": 25}, "added_cations_1e14_per_cm2": {"Ge": 5.44, "Pr": 1.81}, "method": "Learned potentials made this structure. NEP89 quenched the two films, and PET-MAD relaxed them, and then, with every mass set to 25 u, melted the middle of the stack at 5000 K, held it at 3200 K for 4.5 ps, cooled it to 1400 K in 9 ps and then to 100 K, and relaxed it. r²SCAN in our DFT code at 500 eV (PAW, Γ point, dipole correction) then relaxed it for up to 12 steps, towards 0.12 eV/Å. Atoms tagged 0 stayed where the potentials put them, and those tagged 2 moved as one body. The undoped stacks' and crystalline oxides' values were calculated beforehand in our DFT code, with the same PAW files. A threshold shift is the vacuum step of a blank, which is the same stack with a layer of HfO₂, less this stack's. The learned potential is poor for open 4f shells, so it melted La in place of Pr, and only the DFT relaxation tells the two apart. There Pr is trivalent, with its 4f electrons held in the core, so their levels are left out of the gap.", "check_against_measurements": "This method missed its check: for six elements, differences between mean shifts were 0.32 V off, where 0.25 was allowed and predicting no change gives 0.44. That supports a large change's direction, and not its size. The other quantities are unchecked. No measured shift was compared for Ge. No measured shift was compared for Pr.", "limits": "There is no silicon channel, gate metal or fixed charge, and the layer was put at the interface by hand. The potentials have no explicit long-range electrostatics. PET-MAD's energies favour large dipoles more than r²SCAN's do, so it probably exaggerates differences between layers. The slab's free faces can set its gap. The melt's height is fixed by an assumed volume for each oxide, which the added thickness mostly repeats.", "note": "This is one small glass. Its step scatters from glass to glass by 0.6 to 1.2 V, depending on the layer, so only the mean of many is a prediction. A state's shares are as our DFT code divides it among the atoms, and another division would give other shares.", "caution": "Some of these results are doubtful; see the notes after them.", "zero_of_the_shifts": "The blank only adds HfO₂ to HfO₂, which should shift nothing, yet its vacuum step lies 0.26 ± 0.05 V from that of the stack with no layer, for an unknown cause. So the zero of these shifts is unsure by about that much, and those from the blank were mostly more negative than the measured ones. This layer's mean shift is negative from the blank and positive from the stack with no layer, so the calculation doesn't show which way it moves a threshold.", "threshold_shift_of_all_cells_V": {"mean": -0.194, "standard_error": 0.071, "cells": 126, "mean_from_the_stack_with_no_layer": 0.079}, "r2SCAN": {"vacuum_step_hafnia_less_silica_eV": -1.964, "slab_gap_eV": 3.747, "highest_filled_state_shares": {"Si": 0.03, "O": 0.94, "Hf": 0.0, "Ge": 0.0, "Pr": 0.03}, "lowest_empty_state_shares": {"Si": 0.0, "O": 0.4, "Hf": 0.6, "Ge": 0.0, "Pr": 0.0}, "threshold_shift_V": 0.132, "largest_force_left_eV_per_angstrom": 0.078, "dopants": {"Ge": {"effective_coordination_number": 4.2, "oxygen_bond_angstrom": 1.777, "share_of_its_oxygens_on_Si": 0.52, "share_of_its_oxygens_on_Hf": 0.39}, "Pr": {"effective_coordination_number": 5.32, "oxygen_bond_angstrom": 2.375, "share_of_its_oxygens_on_Si": 0.69, "share_of_its_oxygens_on_Hf": 0.23}}, "Si_O_Si_bridges": 38, "oxygens_on_one_Si": 21, "O_O_bonds": 0}, "structure_from_the_learned_potentials": {"cell_angstrom": [10.5, 10.5, 29.0], "elements": "Si O O O O Si O Si O O O O O O O O Si O O O O Si Si O Si Si Si Si O O O O O O O O O Si O O O Si Si O O O Si O Si Si Si Si O O Si O O O O O O O Si Si O O Si Si O Si O O Hf O O O Hf O O Hf O Hf Hf Hf O O O Hf Hf Hf O O O O O O O O O O O Hf O Hf Hf O O O Hf Hf O Hf O Hf O O O O O Hf Hf O O O O O Hf O O O O Hf Hf O Hf O O O O O O O Hf Hf O O O O Ge Ge O Ge Ge O O O Ge O O O Pr O O Ge Pr O O", "tags": "11111001100110100000000001110111011111111100100110011011011010110000000121211111112121121212121212212222112111111121222221222111221221112222122211111111111111111111111", "positions_angstrom": [[9.539, 9.69, 14.419], [4.945, 5.914, 11.538], [2.269, 5.576, 12.12], [10.298, 6.627, 11.623], [4.201, 0.182, 10.421], [8.188, 0.898, 6.795], [1.486, 5.811, 5.146], [4.84, 0.829, 11.791], [8.374, 0.251, 14.769], [5.612, 6.841, 7.142], [10.018, 4.666, 8.405], [8.527, 2.546, 10.939], [7.412, 2.418, 13.521], [2.063, 1.444, 7.766], [8.86, 8.966, 10.324], [3.98, 1.221, 5.817], [5.26, 0.381, 6.388], [0.76, 6.857, 7.461], [5.217, 0.581, 7.988], [10.128, 4.132, 5.899], [8.543, 2.496, 7.121], [6.962, 6.324, 7.941], [1.515, 7.2, 6.055], [6.756, 0.891, 5.983], [4.861, 9.972, 9.097], [0.923, 5.493, 11.202], [10.166, 2.496, 10.82], [1.485, 0.675, 15.701], [9.312, 0.175, 5.82], [1.704, 3.638, 14.111], [6.975, 4.354, 11.869], [0.229, 4.031, 11.108], [3.102, 7.544, 6.269], [7.239, 2.448, 16.094], [4.192, 4.035, 13.23], [9.36, 8.968, 12.961], [6.279, 9.401, 9.7], [4.658, 4.573, 16.64], [1.543, 10.349, 9.925], [10.499, 1.858, 9.329], [6.6, 5.663, 9.439], [3.808, 5.494, 12.66], [1.259, 4.335, 5.859], [4.125, 8.691, 8.403], [1.507, 5.824, 9.726], [7.865, 5.227, 7.075], [2.407, 1.551, 6.136], [6.476, 8.469, 14.581], [7.268, 2.742, 11.896], [0.943, 5.465, 8.282], [9.067, 4.085, 7.154], [7.769, 9.15, 9.111], [6.098, 1.757, 11.393], [0.387, 9.993, 7.685], [5.426, 9.647, 14.255], [8.592, 4.295, 18.203], [1.448, 0.438, 5.44], [0.418, 0.071, 14.569], [7.502, 6.884, 11.729], [7.754, 7.709, 8.374], [0.178, 1.59, 12.01], [8.077, 10.421, 8.14], [6.502, 5.734, 11.076], [7.258, 1.411, 14.853], [0.643, 8.482, 5.502], [5.111, 9.277, 6.063], [0.287, 9.986, 6.062], [4.492, 8.036, 6.947], [2.027, 2.975, 5.402], [0.948, 0.635, 8.686], [1.867, 4.512, 7.362], [8.661, 2.602, 20.171], [8.432, 9.678, 22.316], [8.392, 7.974, 18.39], [4.551, 9.671, 23.802], [3.634, 4.222, 18.112], [9.827, 0.844, 19.728], [3.045, 8.176, 18.285], [9.586, 3.313, 15.254], [5.639, 7.189, 15.925], [1.719, 9.92, 16.711], [4.65, 7.931, 19.624], [0.597, 0.917, 23.413], [2.076, 2.869, 18.131], [7.317, 0.929, 22.033], [0.246, 7.0, 17.654], [3.933, 3.27, 15.874], [5.849, 0.924, 23.426], [7.212, 9.657, 18.581], [3.189, 6.162, 22.322], [1.897, 7.299, 15.676], [1.742, 9.664, 23.84], [5.905, 9.591, 20.035], [4.552, 6.166, 23.804], [3.564, 6.145, 20.039], [1.744, 6.162, 23.84], [7.464, 6.462, 16.41], [6.997, 6.178, 23.854], [1.747, 2.663, 23.839], [1.31, 4.55, 19.215], [4.602, 4.422, 21.838], [0.6, 7.915, 23.417], [4.598, 0.919, 21.841], [0.599, 4.415, 23.416], [2.154, 6.171, 18.26], [5.988, 4.308, 17.762], [4.554, 2.674, 23.795], [5.632, 5.156, 15.381], [7.57, 6.108, 18.383], [10.058, 7.918, 19.65], [3.394, 9.716, 20.146], [4.666, 0.983, 19.721], [4.113, 8.959, 15.044], [9.952, 4.22, 19.749], [9.844, 0.929, 21.829], [0.575, 2.303, 19.353], [9.849, 7.923, 21.833], [4.602, 7.914, 21.844], [9.802, 9.678, 23.787], [5.848, 4.424, 23.428], [8.435, 6.178, 22.322], [0.659, 9.772, 19.244], [7.32, 7.926, 22.036], [6.997, 2.676, 23.848], [6.994, 9.676, 23.845], [8.932, 6.082, 20.08], [4.845, 4.406, 19.735], [8.669, 9.659, 20.216], [2.071, 0.914, 22.025], [9.803, 6.173, 23.795], [8.523, 0.817, 18.195], [8.433, 2.679, 22.317], [3.188, 9.665, 22.323], [3.071, 0.94, 18.362], [7.263, 2.523, 18.186], [5.989, 0.83, 18.13], [9.846, 4.426, 21.832], [2.075, 7.913, 22.032], [7.319, 4.431, 22.037], [2.071, 4.414, 22.027], [5.994, 2.701, 19.807], [9.805, 2.674, 23.789], [5.85, 7.922, 23.431], [3.187, 2.666, 22.318], [1.094, 1.968, 16.586], [5.833, 8.199, 17.79], [3.957, 6.626, 13.86], [1.16, 6.943, 19.865], [3.282, 2.814, 14.209], [0.592, 4.108, 15.371], [1.455, 4.554, 16.825], [2.284, 9.796, 18.429], [0.155, 7.216, 15.921], [2.724, 1.133, 14.733], [3.457, 2.715, 20.175], [10.206, 5.77, 15.019], [2.826, 7.904, 14.322], [1.906, 8.518, 13.065], [6.045, 6.197, 19.679], [9.583, 8.527, 15.551], [7.896, 4.673, 14.82], [5.843, 0.6, 14.872], [3.686, 1.672, 12.543], [9.015, 7.825, 11.648], [1.777, 0.102, 12.113], [4.081, 6.166, 16.921], [5.176, 9.985, 12.685]]}, "structure_after_r2SCAN": {"cell_angstrom": [10.5, 10.5, 29.0], "elements": "Si O O O O Si O Si O O O O O O O O Si O O O O Si Si O Si Si Si Si O O O O O O O O O Si O O O Si Si O O O Si O Si Si Si Si O O Si O O O O O O O Si Si O O Si Si O Si O O Hf O O O Hf O O Hf O Hf Hf Hf O O O Hf Hf Hf O O O O O O O O O O O Hf O Hf Hf O O O Hf Hf O Hf O Hf O O O O O Hf Hf O O O O O Hf O O O O Hf Hf O Hf O O O O O O O Hf Hf O O O O Ge Ge O Ge Ge O O O Ge O O O Pr O O Ge Pr O O", "tags": "11111001100110100000000001110111011111111100100110011011011010110000000121211111112121121212121212212222112111111121222221222111221221112222122211111111111111111111111", "positions_angstrom": [[9.588, 9.584, 14.261], [4.971, 5.94, 11.432], [2.289, 5.605, 12.102], [10.316, 6.577, 11.536], [4.114, 0.174, 10.341], [8.188, 0.898, 6.795], [1.486, 5.811, 5.146], [4.833, 0.802, 11.648], [8.401, 0.099, 14.65], [5.612, 6.841, 7.142], [10.018, 4.666, 8.405], [8.515, 2.595, 10.735], [7.476, 2.244, 13.275], [2.063, 1.444, 7.766], [8.87, 8.957, 10.268], [3.98, 1.221, 5.817], [5.26, 0.381, 6.388], [0.76, 6.857, 7.461], [5.217, 0.581, 7.988], [10.128, 4.132, 5.899], [8.543, 2.496, 7.121], [6.962, 6.324, 7.941], [1.515, 7.2, 6.055], [6.756, 0.891, 5.983], [4.861, 9.972, 9.097], [0.959, 5.452, 11.173], [10.159, 2.477, 10.76], [1.562, 0.508, 15.457], [9.312, 0.175, 5.82], [1.757, 3.402, 13.773], [6.961, 4.299, 11.817], [0.264, 3.989, 11.108], [3.102, 7.544, 6.269], [7.333, 2.382, 15.8], [4.232, 3.996, 13.008], [9.404, 8.901, 12.812], [6.278, 9.416, 9.715], [4.797, 4.388, 16.28], [1.518, 10.327, 9.914], [10.519, 1.875, 9.274], [6.627, 5.614, 9.401], [3.852, 5.471, 12.545], [1.259, 4.335, 5.859], [4.125, 8.691, 8.403], [1.556, 5.782, 9.709], [7.865, 5.227, 7.075], [2.407, 1.551, 6.136], [6.523, 8.381, 14.266], [7.26, 2.682, 11.699], [0.943, 5.465, 8.282], [9.067, 4.085, 7.154], [7.758, 9.155, 9.092], [6.075, 1.723, 11.19], [0.387, 9.993, 7.685], [5.452, 9.569, 14.076], [8.728, 4.122, 17.796], [1.448, 0.438, 5.44], [0.436, -0.01, 14.355], [7.548, 6.808, 11.675], [7.754, 7.709, 8.374], [0.053, 1.517, 11.945], [8.077, 10.421, 8.14], [6.521, 5.7, 11.021], [7.322, 1.286, 14.629], [0.643, 8.482, 5.502], [5.111, 9.277, 6.063], [0.287, 9.986, 6.062], [4.492, 8.036, 6.947], [2.027, 2.975, 5.402], [0.948, 0.635, 8.686], [1.867, 4.512, 7.362], [8.762, 2.41, 19.737], [8.551, 9.481, 21.892], [8.496, 7.805, 18.004], [4.671, 9.474, 23.378], [3.772, 4.025, 17.729], [9.968, 0.656, 19.295], [3.21, 7.994, 17.861], [9.687, 3.085, 14.954], [5.744, 7.0, 15.532], [1.819, 9.69, 16.366], [4.792, 7.72, 19.197], [0.717, 0.719, 22.989], [2.209, 2.695, 17.833], [7.436, 0.732, 21.608], [0.196, 6.639, 17.314], [4.085, 3.064, 15.544], [5.968, 0.727, 23.002], [7.34, 9.479, 18.172], [3.308, 5.965, 21.898], [1.934, 7.059, 15.504], [1.862, 9.467, 23.416], [6.013, 9.403, 19.613], [4.671, 5.968, 23.379], [3.687, 5.95, 19.627], [1.863, 5.964, 23.416], [7.61, 6.283, 15.99], [7.116, 5.98, 23.43], [1.866, 2.466, 23.415], [1.429, 4.42, 18.826], [4.721, 4.224, 21.414], [0.719, 7.717, 22.993], [4.717, 0.722, 21.417], [0.718, 4.217, 22.992], [2.261, 6.006, 17.796], [6.123, 4.169, 17.416], [4.674, 2.476, 23.371], [5.757, 4.964, 15.02], [7.707, 5.936, 17.968], [10.178, 7.726, 19.246], [3.499, 9.521, 19.742], [4.802, 0.798, 19.3], [4.193, 8.873, 14.924], [10.081, 4.038, 19.335], [9.964, 0.731, 21.405], [0.716, 2.164, 19.099], [9.968, 7.726, 21.409], [4.721, 7.716, 21.42], [9.921, 9.48, 23.363], [5.968, 4.227, 23.004], [8.554, 5.98, 21.897], [0.78, 9.596, 18.842], [7.439, 7.728, 21.612], [7.117, 2.478, 23.424], [7.114, 9.478, 23.421], [9.062, 5.898, 19.683], [4.977, 4.253, 19.33], [8.78, 9.499, 19.8], [2.19, 0.717, 21.601], [9.922, 5.975, 23.37], [8.663, 0.641, 17.777], [8.552, 2.481, 21.893], [3.307, 9.468, 21.899], [3.211, 0.742, 17.966], [7.417, 2.361, 17.867], [6.134, 0.666, 17.748], [9.966, 4.229, 21.408], [2.194, 7.716, 21.608], [7.438, 4.234, 21.613], [2.19, 4.216, 21.602], [6.102, 2.526, 19.438], [9.924, 2.477, 23.365], [5.97, 7.724, 23.006], [3.306, 2.468, 21.894], [1.148, 1.742, 16.396], [5.977, 7.986, 17.395], [4.053, 6.588, 13.764], [1.348, 6.878, 19.394], [3.367, 2.684, 13.928], [0.667, 3.912, 15.024], [1.603, 4.346, 16.431], [2.426, 9.594, 18.064], [0.159, 6.985, 15.606], [2.776, 0.976, 14.487], [3.562, 2.526, 19.76], [10.281, 5.582, 14.615], [2.879, 7.845, 14.241], [1.949, 8.487, 13.012], [6.19, 6.028, 19.296], [9.681, 8.391, 15.355], [8.008, 4.481, 14.456], [5.897, 0.508, 14.688], [3.683, 1.667, 12.365], [9.04, 7.767, 11.53], [1.748, 0.096, 12.089], [4.211, 5.976, 16.565], [5.134, 9.958, 12.532]]}, "notes_on_the_results": {"known_limit": "Where our DFT code holds a lanthanide's 4f shell in the core, it uses pslibrary's PAW files with an added f projector. That projector was set by agreement with VASP, so a repeat in VASP isn't wholly independent. "}, "run_times": ["melt and quench of 2 cells with the learned potential PET-MAD, 64 runs (167 atoms): 2,354 to 7,652 s each on 4 vCPUs (AMD EPYC, Intel Xeon).", "r²SCAN relaxation in our DFT code, 128 runs (167 atoms): 115 to 1,089 s each on 16 vCPUs (AMD EPYC, Intel Xeon).", "HSE06 single point in our DFT code, 4 runs (167 atoms): 449 to 905 s each on 16 vCPUs (AMD EPYC, Intel Xeon)."]}